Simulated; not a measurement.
{"title": "On YF₃(010) with one added YF₃ unit, one Y atom takes 2 acac in exchange for the surface's halide", "sort": "ligand exchange", "process": "A model of a step in thermal atomic layer etching. Materials and reagents are varied systematically, so this pair needn't be a known or workable etch.", "surface": "YF₃(010) with one added YF₃ unit. The reacting atom is the added Y. It starts with 6 F as neighbours, of which 1 F is terminal.", "notation": "Each energy is that of its equation's right side less the left, so it's negative where energy is released. What isn't in square brackets is a gas. acac is acetylacetonate.", "series": [{"series": "On fluorides and fluorinated surfaces, a metal atom takes 2 acac in exchange for the surface's halide", "what_changes": "the surface", "here": "YF₃(010) with one added YF₃ unit"}, {"series": "On YF₃(010) with one added YF₃ unit, one Y atom takes 2 of an anionic ligand in exchange for the surface's halide", "what_changes": "the ligand", "here": "acac"}, {"series": "On YF₃(010) with one added YF₃ unit, one Y atom takes one acac after another", "what_changes": "their number", "here": 2}], "method": {"slab": "The slab was cut from the crystal, at r²SCAN+rVV10's lattice, as a stoichiometric and nonpolar one whose ending the learned potential PET-MAD chose. Both its sides were relaxed in r²SCAN+rVV10 before its lowest atoms were held. One formula unit was then put on top, in the lowest place that the potential found, as a model of a rough surface. For this record DFT relaxed all but the 36 held atoms of the slab's 148 (Y₃₇F₁₁₁), in a periodic cell of 13.02 by 13.46 Å at 71° (1.66 nm²) that is 32.5 Å high.", "dft": "Plane-wave PAW DFT in our DFT code, with a cutoff of 570 eV (around which the plane waves fade out), the Γ point alone, Gaussian smearing of 0.02 eV and a dipole correction. Each gas is one molecule in a box, at the same cutoff. Structures were converged on r²SCAN+rVV10's own forces, to 0.03 eV/Å unless a doubt says otherwise, by our optimiser, in which a learned potential only chooses the next point. Each energy is then a single point with a search for lower electronic states, magnetic ones included. The values in HSE06-D3(BJ), rev-vdW-DF2, RPBE and ωB97M-V are such single points on r²SCAN+rVV10's structures, and not those methods' own minima or saddles. RPBE has no dispersion term, so can put a state that dispersion binds, as it does a large adsorbed molecule, far too high.", "search": "Each changed surface was searched with the potential PET-MAD-S 1.6, learned from r²SCAN without spin, with D3(BJ) added, in 144 to 480 relaxations from random starts, short hot dynamics, ligands placed anew and hops of anions. Only forms in which every ligand is whole and bonded to the reacting atom, and no other metal atom has moved by over 1.6 Å, were counted. Those counts include a deeper search, from new starts and with more moves of anions, for the surface with 2 acac on its Y atom and 2 F fewer and the surface without its Y atom and 3 F. The vacancy was also searched without the limit on moves, which gained 0.1 eV at most. More starts were then made from these states' forms and their relatives' (with other ligands, or more or fewer, on this slab or a like one), and most were first relaxed and ranked with a second learned potential. Such a start led DFT to the given form of [the surface with 2 acac on its Y atom and 2 F fewer]. This record's counts and times leave out that ranking, and the starts that weren't kept. Molecules' shapes and spins were searched with the learned potential OrbMol-v2. DFT relaxed the lowest one or few of each, and its own lowest is given. A lower form may exist.", "crystal": "The bulk crystal is YF₃ in the space group Pnma, relaxed in r²SCAN+rVV10, with a 4×3×5 mesh of k-points."}, "known_errors": ["This sort missed our check against the temperatures at which chlorosilanes and TiCl₄ begin to etch fluoride powders, which tests only an order. Over 17 cases, the energy of an atom's whole removal from one flat face in r²SCAN+rVV10 put 28 of 38 like pairs (74%) in the measured order, where the mark was 75% and chance gives 50%. Those cases rest on seven slabs, and no other ligand or sort of surface was tested.", "A search with twice the effort and another seed led DFT to a form of one of the changed surfaces over 0.1 eV lower in 11 of 46 repeated cases (by up to 1.33 eV). Those repeats were made without any deeper search. On halides, slabs with 1.5 to 2.1 times the atoms changed 12 cases' energies by 0.076 eV on average (2.1% of their mean size), and by at most 0.22. VASP, on the same structures and where it found the same total moments, changed 26 cases' energies by 0.035 eV on average (1.3% of their mean size), and by at most 0.18. A finer k-mesh changed 24 cases' energies by 0.007 eV on average (0.2% of their mean size), and by at most 0.08.", "With two or more ligands on the atom, one search alone can miss a far lower form. ", "Molecules and crystals passed our check of the changes between like cases, against measured or tabulated enthalpies, which include the vibrations that these energies lack. r²SCAN+rVV10's mean errors, with their shares of the enthalpies' mean size, were 0.17 eV (5%) for 19 sublimations of halides, 0.10 eV (9%) for 13 gaseous dimers and adducts, 0.31 eV (33%) for 9 gas reactions that each exchange two to four F for Cl (half of it from InF₃ alone) and 0.33 eV (35%) for 4 reactions that form gaseous acetylacetonates. In the first two groups its values mostly lie above the enthalpies. On r²SCAN+rVV10's structures the four shares were 4, 8, 50 and 52% in HSE06-D3(BJ); 11, 10, 39 and 46% in rev-vdW-DF2; 43, 42, 41 and 53% in RPBE; 4, 5, 35 and 24% in ωB97M-V.", "Energies are electronic ones, extrapolated to no smearing, with no zero-point, thermal or entropy terms and no spin–orbit coupling. They hold for this slab and coverage, and the slab's size wasn't varied for this case.", "These are differences between minima. No barrier was calculated, nor any decomposition of the ligands, and each gas is the one written molecule, though some would condense or form larger ones."], "values": [{"quantity": "energy to take up the last ligand from its acid", "definition": "[the surface with 1 acac on its Y atom and 1 F fewer] + Hacac → [the surface with 2 acac on its Y atom and 2 F fewer] + HF", "eV": {"r²SCAN+rVV10": -0.06, "HSE06-D3(BJ)": -0.13, "rev-vdW-DF2": 0.08, "RPBE": 1.09, "ωB97M-V": -0.23}, "agreement": "The 4 methods with dispersion disagree on the sign, and span 0.31 eV. RPBE, without dispersion, has the opposite sign to r²SCAN+rVV10."}, {"quantity": "energy for the atom to leave with its ligands", "definition": "[the surface with 2 acac on its Y atom and 2 F fewer] → [the surface without its Y atom and 3 F] + YF(acac)₂", "eV": {"r²SCAN+rVV10": 2.81, "HSE06-D3(BJ)": 2.67, "rev-vdW-DF2": 2.2, "RPBE": 0.05, "ωB97M-V": 2.84}, "agreement": "The 4 methods with dispersion agree on the sign, and span 0.64 eV, or 23% of r²SCAN+rVV10's value. RPBE, without dispersion, has the same sign as r²SCAN+rVV10."}, {"quantity": "energy for the atom to leave as its plain halide", "definition": "[the starting surface] → [the surface without its Y atom and 3 F] + YF₃", "eV": {"r²SCAN+rVV10": 3.49, "HSE06-D3(BJ)": 3.33, "rev-vdW-DF2": 3.0, "RPBE": 1.92, "ωB97M-V": 3.41}, "agreement": "The 4 methods with dispersion agree on the sign, and span 0.49 eV, or 14% of r²SCAN+rVV10's value. RPBE, without dispersion, has the same sign as r²SCAN+rVV10."}, {"quantity": "energy of the whole removal from this site", "definition": "[the starting surface] + 2 Hacac → [the surface without its Y atom and 3 F] + YF(acac)₂ + 2 HF", "eV": {"r²SCAN+rVV10": 2.28, "HSE06-D3(BJ)": 2.06, "rev-vdW-DF2": 1.95, "RPBE": 1.17, "ωB97M-V": 2.06}, "agreement": "The 4 methods with dispersion agree on the sign, and span 0.33 eV, or 14% of r²SCAN+rVV10's value. RPBE, without dispersion, has the same sign as r²SCAN+rVV10."}, {"quantity": "energy of the whole removal from the bulk crystal", "definition": "[one Y atom's share of the bulk crystal] + 2 Hacac → YF(acac)₂ + 2 HF", "eV": {"r²SCAN+rVV10": 3.6, "HSE06-D3(BJ)": 3.23, "rev-vdW-DF2": 3.07, "RPBE": 1.87, "ωB97M-V": 3.46}, "agreement": "The 4 methods with dispersion agree on the sign, and span 0.53 eV, or 15% of r²SCAN+rVV10's value. RPBE, without dispersion, has the same sign as r²SCAN+rVV10."}, {"quantity": "energy to take up the last ligand from another reagent", "definition": "[the surface with 1 acac on its Y atom and 1 F fewer] + Sn(acac)₂ → [the surface with 2 acac on its Y atom and 2 F fewer] + SnF(acac)", "eV": {"r²SCAN+rVV10": -0.29, "HSE06-D3(BJ)": -0.36, "rev-vdW-DF2": -0.18, "RPBE": 0.52, "ωB97M-V": -0.38}, "agreement": "The 4 methods with dispersion agree on the sign, and span 0.20 eV, or 69% of r²SCAN+rVV10's value. RPBE, without dispersion, has the opposite sign to r²SCAN+rVV10."}, {"quantity": "energy of the whole removal from this site by that reagent", "definition": "[the starting surface] + 2 Sn(acac)₂ → [the surface without its Y atom and 3 F] + YF(acac)₂ + 2 SnF(acac)", "eV": {"r²SCAN+rVV10": 1.82, "HSE06-D3(BJ)": 1.6, "rev-vdW-DF2": 1.43, "RPBE": 0.03, "ωB97M-V": 1.76}, "agreement": "The 4 methods with dispersion agree on the sign, and span 0.39 eV, or 21% of r²SCAN+rVV10's value."}], "states": {"about": "All of these are r²SCAN+rVV10's, unless a key names another method. An atom's number is its place in the cell, and a bonded neighbour is any atom within about 1.3 times the sum of the covalent radii. A slab's gap and edges are those of the whole thin slab at its k-points, surface states and underside included, so they aren't the material's own. Where a molecule has no bound empty level, its LUMO is a state of its box. The dipole is the whole cell's, and is positive where its positive end is on top. Numbers differ from state to state. Positions are those of the reacting atom, its ligands and their bonded neighbours, or of the atoms around a vacancy, with the vacuum along +z.", "each": [{"state": "the starting surface", "formula": "Y₃₇F₁₁₁", "bonded_neighbours_Å": {"Y145": "F146 1.98, F148 2.11, F147 2.16, F130 2.22, F131 2.37, F105 2.49"}, "bonds_that_tie_it_to_the_surface_Å": {"Y145": [2.11, 2.16, 2.22, 2.37, 2.49]}, "bader_charges_e": {"Y145": 2.36}, "gap_eV": {"r²SCAN+rVV10": 7.2, "HSE06-D3(BJ)": 8.52}, "band_edges_from_the_vacuum_eV": {"r²SCAN+rVV10": {"highest_filled": -9.33, "lowest_empty": -2.13}, "HSE06-D3(BJ)": {"highest_filled": -10.44, "lowest_empty": -1.92}}, "dipole_e_Å": -0.48, "positions_Å": "F105 6.87 3.29 14.33; F130 4.60 3.50 15.76; F131 5.82 1.09 15.51; Y145 6.50 2.97 16.78; F146 6.09 2.66 18.69; F147 6.69 5.06 16.26; F148 8.32 2.03 16.26"}, {"state": "the surface with 1 acac on its Y atom and 1 F fewer", "formula": "Y₃₇C₅H₇O₂F₁₁₀", "other_starts_relaxed_by_dft_lie_higher_by_eV": [0.0, 0.0, 0.21], "bonded_neighbours_Å": {"Y145": "F147 2.12, F146 2.15, F130 2.30, F131 2.42, F105 2.47, O154 2.19, O148 2.23"}, "bonds_that_tie_it_to_the_surface_Å": {"Y145": [2.12, 2.15, 2.3, 2.42, 2.47]}, "ligands'_bonds_to_metal_atoms_Å": ["acac: O148–Y145 2.23, O154–Y145 2.19"], "rise_from_its_starting_place_Å": -0.02, "bader_charges_e": {"Y145": 2.36, "O148": -1.27, "O154": -1.27, "sum over the ligands": -0.74}, "gap_eV": {"r²SCAN+rVV10": 3.84, "HSE06-D3(BJ)": 4.66}, "dipole_e_Å": 0.6}, {"state": "the surface with 2 acac on its Y atom and 2 F fewer", "formula": "Y₃₇C₁₀H₁₄O₄F₁₀₉", "other_starts_relaxed_by_dft_lie_higher_by_eV": [0.08, 0.12, 0.18, 0.18], "bonded_neighbours_Å": {"Y145": "F146 2.14, F131 2.28, F130 2.30, F105 2.42, O161 2.22, O167 2.23, O147 2.24"}, "bonds_that_tie_it_to_the_surface_Å": {"Y145": [2.14, 2.28, 2.3, 2.42]}, "ligands'_bonds_to_metal_atoms_Å": ["acac: O147–Y28 2.41, O147–Y145 2.24, O153–Y10 2.23", "acac: O161–Y145 2.22, O167–Y145 2.23"], "rise_from_its_starting_place_Å": -0.04, "bader_charges_e": {"Y145": 2.35, "O147": -1.31, "O153": -1.27, "O161": -1.28, "O167": -1.27, "sum over the ligands": -1.47}, "gap_eV": {"r²SCAN+rVV10": 3.77, "HSE06-D3(BJ)": 4.61}, "band_edges_from_the_vacuum_eV": {"r²SCAN+rVV10": {"highest_filled": -5.84, "lowest_empty": -2.08}, "HSE06-D3(BJ)": {"highest_filled": -6.31, "lowest_empty": -1.7}}, "dipole_e_Å": 1.03, "positions_Å": "Y10 6.24 -0.82 14.28; Y28 9.14 2.36 14.23; F105 7.06 3.33 14.41; F130 4.78 3.93 15.40; F131 5.66 1.34 15.51; Y145 6.45 3.09 16.74; F146 6.83 5.15 16.30; O147 8.32 1.88 16.44; C148 8.99 1.29 17.40; C149 10.06 2.13 18.04; C150 8.76 0.01 17.84; C151 7.84 -0.94 17.31; C152 7.79 -2.30 17.94; O153 7.08 -0.70 16.35; H154 10.72 2.51 17.27; H155 10.63 1.57 18.78; H156 9.58 2.99 18.51; H157 9.38 -0.34 18.66; H158 7.11 -2.94 17.39; H159 7.45 -2.21 18.98; H160 8.79 -2.74 17.97; O161 7.07 3.18 18.87; C162 6.54 2.90 19.99; C163 7.43 3.05 21.19; C164 5.22 2.46 20.14; C165 4.32 2.31 19.08; C166 2.91 1.87 19.34; O167 4.61 2.53 17.86; H168 7.82 4.06 21.21; H169 6.91 2.83 22.12; H170 8.28 2.38 21.08; H171 4.87 2.25 21.14; H172 2.70 1.71 20.40; H173 2.22 2.63 18.94; H174 2.72 0.96 18.78"}, {"state": "Hacac", "formula": "C₅H₈O₂", "bonded_neighbours_Å": {"H1": "O8 1.03"}, "bader_charges_e": {"H1": 0.65, "O8": -1.2}}, {"state": "HF", "formula": "HF", "bonded_neighbours_Å": {"H1": "F2 0.92"}, "bader_charges_e": {"H1": 0.72, "F2": -0.72}}, {"state": "the surface without its Y atom and 3 F", "formula": "Y₃₆F₁₀₈", "bonded_neighbours_Å": {"F130": "Y32 2.22, Y31 2.22", "F131": "Y10 2.22, Y32 2.22", "F105": "Y28 2.27, Y31 2.39, Y32 2.46", "Y28": "8 F at 2.22 to 2.46", "Y31": "8 F at 2.22 to 2.45"}, "gap_eV": {"r²SCAN+rVV10": 7.86, "HSE06-D3(BJ)": 9.2}, "dipole_e_Å": 0.0, "positions_Å": "Y28 9.03 2.39 14.11; Y31 6.16 5.57 14.11; F105 6.96 3.32 14.15; F130 4.95 4.20 15.37; F131 5.91 1.01 15.37"}, {"state": "YF(acac)₂", "formula": "YC₁₀H₁₄O₄F", "bonded_neighbours_Å": {"Y1": "F2 2.00, O23 2.23, O3 2.23, O17 2.23, O9 2.23"}, "bader_charges_e": {"Y1": 2.31, "F2": -0.78, "O3": -1.28, "O9": -1.28, "O17": -1.28, "O23": -1.28}, "homo_lumo_gap_eV": {"r²SCAN+rVV10": 3.64, "HSE06-D3(BJ)": 4.45}, "positions_Å": "Y1 9.55 11.28 11.52; F2 8.89 12.74 12.71; O3 11.38 11.94 10.43; C4 11.64 12.30 9.24; C5 13.06 12.72 8.97; C6 10.70 12.34 8.20; C7 9.35 11.99 8.34; C8 8.43 12.10 7.16; O9 8.83 11.60 9.43; H10 13.23 13.00 7.93; H11 13.73 11.90 9.25; H12 13.31 13.56 9.62; H13 11.04 12.66 7.22; H14 7.63 12.80 7.40; H15 7.96 11.13 7.00; H16 8.94 12.42 6.26; O17 8.24 9.49 11.66; C18 8.34 8.34 12.21; C19 7.14 7.45 12.08; C20 9.47 7.89 12.91; C21 10.62 8.66 13.12; C22 11.76 8.09 13.91; O23 10.79 9.84 12.67; H24 7.29 6.48 12.54; H25 6.92 7.31 11.02; H26 6.28 7.94 12.53; H27 9.44 6.90 13.34; H28 12.67 8.11 13.31; H29 11.57 7.07 14.25; H30 11.94 8.73 14.78"}, {"state": "YF₃", "formula": "YF₃", "bonded_neighbours_Å": {"Y1": "F2 1.99, F4 1.99, F3 1.99"}, "bader_charges_e": {"Y1": 2.32, "F4": -0.77}}, {"state": "Sn(acac)₂", "formula": "SnC₁₀H₁₄O₄", "bonded_neighbours_Å": {"Sn1": "O8 2.15, O22 2.15, O2 2.26, O16 2.26"}, "bader_charges_e": {"Sn1": 1.45, "O22": -1.25}}, {"state": "SnF(acac)", "formula": "SnC₅H₇O₂F", "bonded_neighbours_Å": {"Sn1": "F2 1.96, O9 2.13, O3 2.13"}, "bader_charges_e": {"Sn1": 1.44, "F2": -0.76, "O9": -1.25}}]}, "run_times": ["r²SCAN+rVV10 relaxation in our DFT code, with the learned potential PET-MAD choosing the steps, 12 runs (144 to 174 atoms): 86 to 817 s each on 16 vCPUs (AMD EPYC, Intel Xeon, Intel Xeon 6975P-C).", "r²SCAN+rVV10 single point in our DFT code, with a search for lower electronic states, 12 runs (144 to 174 atoms): 148 to 722 s each on 16 vCPUs (AMD EPYC, AMD EPYC 9755, Intel Xeon).", "search for low forms with the learned potential PET-MAD and D3(BJ), 8 runs (144 to 174 atoms): 3,026 to 6,171 s each on 16 vCPUs (AMD EPYC, Intel Xeon).", "rev-vdW-DF2 single point in our DFT code, with a search for lower electronic states, 5 runs (144 to 174 atoms): 72 to 351 s each on 16 vCPUs (AMD EPYC, AMD EPYC 9755, Intel Xeon).", "RPBE single point in our DFT code, with a search for lower electronic states, 5 runs (144 to 174 atoms): 53 to 310 s each on 16 vCPUs (AMD EPYC, AMD EPYC 9755, Intel Xeon).", "HSE06-D3(BJ) single point in our DFT code, with a search for lower electronic states, 5 runs (144 to 174 atoms): 21 to 29 s each on one H100.", "ωB97M-V single point in our DFT code, with a search for lower electronic states, 5 runs (144 to 174 atoms): 54 to 96 s each on one H100.", "search for a molecule's low forms with the learned potential OrbMol-v2, 6 runs (2 to 30 atoms): 13 to 932 s each on 8 vCPUs (AMD EPYC, Intel Xeon).", "r²SCAN+rVV10 relaxation of a molecule in our DFT code, with the learned potential OrbMol-v2 choosing the steps, 6 runs (2 to 30 atoms): 12 to 823 s each on 16 vCPUs (AMD EPYC, Intel Xeon).", "r²SCAN+rVV10 single point of a molecule in our DFT code, with a search for lower electronic states, 4 runs (2 to 16 atoms): 32 to 53 s each on 8 vCPUs (AMD EPYC).", "rev-vdW-DF2 single point of a molecule in our DFT code, with a search for lower electronic states, 4 runs (2 to 16 atoms): 18 to 34 s each on 8 vCPUs (AMD EPYC).", "RPBE single point of a molecule in our DFT code, with a search for lower electronic states, 4 runs (2 to 16 atoms): 9 to 20 s each on 8 vCPUs (AMD EPYC).", "HSE06-D3(BJ) single point of a molecule in our DFT code, with a search for lower electronic states, 3 runs (15 to 29 atoms): 13 to 19 s each on one H200.", "ωB97M-V single point of a molecule in our DFT code, with a search for lower electronic states, 3 runs (15 to 29 atoms): 21 to 29 s each on one H200.", "HSE06-D3(BJ) single point of a molecule in our DFT code, with a search for lower electronic states, 2 runs (2 to 4 atoms): 19 to 25 s each on 8 vCPUs (AMD EPYC).", "ωB97M-V single point of a molecule in our DFT code, with a search for lower electronic states, 2 runs (2 to 4 atoms): 66 to 103 s each on 8 vCPUs (AMD EPYC).", "r²SCAN+rVV10 single point of a molecule in our DFT code, with a search for lower electronic states, 2 runs (29 to 30 atoms): 47 to 289 s each on 16 vCPUs (AMD EPYC, Intel Xeon).", "rev-vdW-DF2 single point of a molecule in our DFT code, with a search for lower electronic states, 2 runs (29 to 30 atoms): 32 to 73 s each on 16 vCPUs (AMD EPYC, Intel Xeon).", "RPBE single point of a molecule in our DFT code, with a search for lower electronic states, 2 runs (29 to 30 atoms): 17 to 41 s each on 16 vCPUs (AMD EPYC, Intel Xeon).", "HSE06-D3(BJ) single point of a molecule in our DFT code, with a search for lower electronic states (30 atoms): 361 s on 16 vCPUs (Intel Xeon).", "a run of our DFT code that needed more memory (30 atoms): 367 s on 16 vCPUs (Intel Xeon).", "ωB97M-V single point of a molecule in our DFT code, with a search for lower electronic states (30 atoms): 691 s on 32 vCPUs (AMD EPYC 9755).", "r²SCAN+rVV10 single point of the bulk crystal in our DFT code, with a search for lower electronic states (16 atoms): 11 s on 16 vCPUs (AMD EPYC).", "rev-vdW-DF2 single point of the bulk crystal in our DFT code, with a search for lower electronic states (16 atoms): 7 s on 16 vCPUs (AMD EPYC).", "RPBE single point of the bulk crystal in our DFT code, with a search for lower electronic states (16 atoms): 6 s on 16 vCPUs (AMD EPYC).", "HSE06-D3(BJ) single point of the bulk crystal in our DFT code, with a search for lower electronic states (16 atoms): 19 s on one H100.", "ωB97M-V single point of the bulk crystal in our DFT code, with a search for lower electronic states (16 atoms): 21 s on one H100."]}